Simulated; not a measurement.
{"formula": "CaAl2O4", "space_group": "P6_3", "property": "band gap under pressure", "method": {"name": "r²SCAN, from cells of slightly less and more volume with the shape and atoms relaxed, at 0 K", "program": "dft", "known_error": "In our tests of r²SCAN on nine mostly stiff crystals without moments, the gap's dE/d ln V was on average 1.0 eV from the measured one and its dE/dP 7 meV per GPa, though a soft crystal's error per GPa can be many times that."}, "notes": ["The remaining notes are on the crystal's structure and ground state.", "A real form can lie above another if it is made at high pressure or temperature. DFT can also misrank two forms, as r²SCAN puts rutile above anatase, and hcp Co above bcc.", "The gap in r²SCAN is typically 20 to 30% too narrow, by our tests."], "caution": "The crystal's structure or ground state is in some doubt; see the notes after the results.", "values": {"gap_slope_with_pressure_meV_per_GPa": 53.8, "gap_slope_with_log_volume_eV": -4.38, "least_direct_gap_slope_with_log_volume_eV": -4.38, "hydrostatic_bulk_modulus_GPa": 81.3}, "structure": {"cell": {"a": 8.743, "c": 8.096}, "sites": [["Ca", "2a", 0, 0, 0], ["Ca", "2b", "1/3", "2/3", 0.0032], ["Ca", "2b", "1/3", "2/3", 0.5707], ["Al", "6c", 0.0207, 0.3393, 0.7051], ["Al", "6c", 0.0278, 0.3419, 0.3118], ["O", "6c", 0.0985, 0.5531, 0.7871], ["O", "6c", 0.111, 0.2244, 0.8034], ["O", "6c", 0.1214, 0.3836, 0.5093], ["O", "6c", 0.2081, 0.7908, 0.177]], "relaxed_in": "r²SCAN", "starting_structure": "a calculated one from the Materials Project"}, "ground_state": {"method": "r²SCAN", "program": "dft", "energy_above_hull_meV_per_atom": 20, "band_gap_eV": 4.97, "magnetic_order": "none"}, "notes_on_the_results": {"notes": ["With 2% less and more volume (steps of 0.02 in ln V), and the shape and atoms relaxed, the pressure changes by +1.70 and −1.56 GPa, which is a bulk modulus of 81.3 GPa. Each 1% of volume changes a by 0.23% and c by 0.54%.", "The r²SCAN gap changes by +86 meV when squeezed and by −89 meV when stretched, so dE/d ln V is −4.38 eV and dE/dP is 53.8 meV per GPa.", "The gap stays direct, so the least direct gap has nearly the same slope.", "The remaining notes are on the crystal's structure and ground state.", "The crystal lies 20 meV per atom above another structure of this formula, one from the Materials Project in space group P2_1/m."]}, "run_times": {"this_property": ["r²SCAN relaxation in a fixed cell, 5 runs (42 atoms, 5×5×5 k-mesh): from 33 s (3 steps) to 64 s (6 steps) on 16 vCPUs, summing to 4.1 min.", "r²SCAN single point with band energies, 3 runs (42 atoms, 3×3×3 k-mesh, bands at 21 k-points): 14 to 19 s each on 16 vCPUs (AMD EPYC), summing to 49 s.", "Together these used 78 vCPU-minutes."]}}